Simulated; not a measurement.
{"formula": "CuBSeS", "space_group": "I2_12_12_1", "property": "Pockels effect", "method": {"name": "r²SCAN perturbation theory for χ⁽²⁾, the Raman tensors, the Born charges and the vibrations at Γ, in a clamped cell at 0 K and at low optical frequency", "program": "The DFT code, with our own scripts for combining those by Veithen, Gonze and Ghosez's formula", "known_error": "In our tests on ten bulk crystals with gaps over 1.5 eV in r²SCAN, a main entry was typically 16% from the measured one and 0.6 to 1.3 times it, but three or four times off against films of AlN and GaN, and other entries were rougher."}, "notes": ["r is in Voigt's notation, with x, y and z along a, b and c. Symmetry gives the entries that aren't listed, and all change sign in the inverted crystal.", "Each largest value is over all polarisations of the light and directions of the field. The field's sense, which isn't given, is the one that makes r positive, and its parts' signs follow that.", "A field E changes the refractive index n by −n³rE/2.", "Copper's filled 3d levels lie too high in r²SCAN, which often makes the gap far too narrow, so the electrons' response may be several times too large.", "The remaining notes are on the crystal's structure and ground state.", "r²SCAN puts Cu's and Ag's filled d levels too high, so such a compound's gap is typically 0.6 to 1.1 eV too narrow, and can close."], "values": {"largest_r_pm_per_V": 1.05, "largest_n3r_pm_per_V": 25.8, "largest_n3r_over_the_permittivity_along_the_field_pm_per_V": 2.76, "of_the_largest_r": {"light_polarised": "at θ = 45° from z and φ = 90° from x", "field": "along a", "electrons_part_pm_per_V": 0.71, "ions_part_pm_per_V": 0.34, "clamped_permittivity_along_the_field": 9.34, "vibrations_that_give_most": [{"frequency_cm-1": 548, "part_pm_per_V": 0.16, "kinetic_energy": "87% on B and 12% on S"}, {"frequency_cm-1": 179, "part_pm_per_V": 0.16, "kinetic_energy": "70% on Cu, 14% on Se and 12% on S"}, {"frequency_cm-1": 98, "part_pm_per_V": 0.06, "kinetic_energy": "75% on Cu, 14% on Se and 11% on S"}]}, "r_pm_per_V": {"r41": 1.05, "r52": 0.66, "r63": 0.51}, "electrons_parts_pm_per_V": {"r41": 0.71, "r52": 0.74, "r63": 0.72}, "ions_parts_pm_per_V": {"r41": 0.34, "r52": -0.08, "r63": -0.21}, "refractive_indices_for_light_polarised": {"along a": 2.86, "along b": 2.928, "along c": 2.881}}, "structure": {"cell": {"a": 5.032, "b": 5.237, "c": 9.355}, "sites": [["Cu", "4c", 0, 0.25, 0.1079], ["B", "4c", 0, 0.25, 0.6181], ["Se", "4a", 0.2905, 0, 0.25], ["S", "4b", 0.25, 0.5593, 0]], "relaxed_in": "r²SCAN", "starting_structure": "a calculated one from the Open Quantum Materials Database"}, "ground_state": {"method": "r²SCAN", "program": "dft", "energy_above_hull_meV_per_atom": 37, "magnetic_order": "none"}, "notes_on_the_results": {"notes": ["The electrons' response keeps r²SCAN's own gap, which is about 1.8 eV on its k-mesh, though a mesh can miss the band edges. The cell is clamped, as above its acoustic resonances, so the part that a piezoelectric strain adds is left out.", "The product n³r is largest for about the same light and field as r.", "The ratio of n³r to the clamped permittivity along the field is largest for about the same light and field as r."]}, "run_times": {"this_property": ["r²SCAN DFPT Raman tensors and χ⁽²⁾ with their ground state (8 atoms, 5×5×5 k-mesh, 7×7×7 k-mesh for the density and further k-points of its own for the field's response): 87 s on 16 vCPUs (AMD EPYC).", "r²SCAN DFPT Γ-point phonons, permittivity and Born charges with their ground state (8 atoms, 128 k-points, further k-points of its own for the field's response): 30 s on 16 vCPUs (AMD EPYC).", "Together these used 31 vCPU-minutes."]}}